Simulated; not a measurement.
{"formula": "Cs3Sb2I9", "space_group": "P-3m1", "property": "relaxed structure and ground state", "method": {"name": "LDA", "program": "dft", "in_general": "The crystal is relaxed with density functional theory in a plane-wave PAW code, using LDA, the local density approximation, with spin. DFT starts from a learned potential's guess (PET-MAD or PET-OMat) where that lies near the starting structure, and from the starting structure too where the guess goes far. A few collinear magnetic orders are tried wherever a moment survives, and the relaxation keeps the starting symmetry unless such an order lowers it. All this is at 0 K, for perfectly ordered crystals, without zero-point energy, spin–orbit coupling, a Hubbard U or long-range dispersion forces.", "caveats": ["Spin–orbit coupling, which is left out, may narrow this gap. In our tests on 207 iodides, pooled over methods from PBE and r²SCAN to hybrids and G₀W₀, it took 0.2 eV off the gap in the median, and up to 0.5.", "Its PAW files were made for PBE, and in tests two programs' LDA formation energies typically differed by 0.01 eV per atom, and by 0.02 in oxides."]}, "structure": {"cell": {"a": 8.159, "c": 10.098}, "sites": [["Cs", "1a", 0, 0, 0], ["Cs", "2d", "1/3", "2/3", 0.3316], ["Sb", "2d", "1/3", "2/3", 0.8085], ["I", "3e", 0.5, 0, 0], ["I", "6i", 0.1614, 0.8386, 0.6587]], "relaxed_in": "LDA", "starting_structure": "a measured one from the Crystallography Open Database", "before_relaxation": {"space_group": "P-3m1", "cell": {"a": 8.435, "c": 10.39}, "sites": [["Cs", "1a", 0, 0, 0], ["Cs", "2d", "1/3", "2/3", 0.3257], ["Sb", "2d", "1/3", "2/3", 0.8096], ["I", "3e", 0.5, 0, 0], ["I", "6i", 0.1677, 0.8323, 0.6608]]}}, "values": {"volume_Å3_per_atom": 41.58, "density_g_per_cm3": 5.09, "formation_energy_eV_per_atom": -0.896, "band_gap_eV": 1.13, "least_direct_gap_eV": 1.23, "magnetic_order": "none"}, "measured": ["Measured at an unlisted temperature: a = 8.435 Å and c = 10.390 Å (Zhurnal Strukturnoi Khimii 40, 705, 1999; COD 1520793). The relaxed volume is 9.1% smaller. In the measured cell, the relaxed fractional coordinates put every atom within 0.10 Å of its measured place."], "notes_on_the_results": {"notes": ["Relaxed Cs₃Sb₂I₉: space group P-3m1, 14 atoms in the primitive cell, 41.58 Å³ per atom, 5.09 g/cm³", "Neighbours: Cs1 has 12 I (6 at 4.08 and 6 at 4.13 Å) [CsI₁₂ cuboctahedron]. Cs2 has 12 I (6 at 4.08, 3 at 4.09 and 3 at 4.10 Å) [CsI₁₂ cuboctahedron]. Sb has 6 I (3 at 2.86 and 3 at 3.05 Å) [SbI₆ octahedron, angles 84 to 95°]. I1 has 2 Sb at 3.05 Å (180° apart) and 4 Cs (2 at 4.08 and 2 at 4.09 Å). I2 has 1 Sb at 2.86 Å and 4 Cs (2 at 4.08, 1 at 4.10 and 1 at 4.13 Å).", "Formation energy: −0.896 eV per atom, from bcc Cs (space group Im-3m), rhombohedral Sb (space group R-3m) and solid I₂ (space group Cmce).", "Magnetism: no moments survive from a start with parallel spins.", "Band gap (LDA): 1.13 eV, indirect, from a point near k = (0.17, 0.1, 0.02) to Γ. At their nearest, the two edges' k-points lie 0.21 Å⁻¹ apart. The least direct gap is 1.23 eV, at Γ. Spin–orbit coupling, which is left out, may narrow this gap. In our tests on 207 iodides, pooled over methods from PBE and r²SCAN to hybrids and G₀W₀, it took 0.2 eV off the gap in the median, and up to 0.5. Here k is in the reciprocal axes of the conventional cell."]}, "run_times": {"this_calculation": ["LDA single point (14 atoms, 18 k-points, spin-polarised): 14 s on 4 vCPUs (AMD EPYC).", "LDA relaxation (14 atoms, 18 k-points, 7 steps): 20 s on 4 vCPUs (AMD EPYC).", "LDA relaxation (14 atoms, 100 k-points, 5 steps): 21 s on 16 vCPUs (Intel Xeon).", "LDA single point with band energies, 3 runs (14 atoms, 18 k-points): from 16 s (bands at 23 k-points) to 1.9 min (bands at 35 k-points) on 4 vCPUs, summing to 3.4 min.", "Together these used 21 vCPU-minutes."]}}